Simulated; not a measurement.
{"formula": "YCu2AlGe", "space_group": "I4mm", "property": "optical response and colour of a metal", "method": {"name": "r²SCAN", "program": "dft", "known_error": "In our tests on 21 metals, its reflectance near 633 nm missed the measured one by 4 percentage points in the median, but by 19 to 28 in copper, TiN and AuAl₂, and in an earlier test by 38 in VN."}, "notes": ["The spectrum is that of independent particles, without local fields or spin–orbit coupling. The free electrons' damping isn't calculated, but taken as 0.1 eV. The transitions between bands are smeared by 0.1 eV, and their lifetimes, which would smooth peaks and dips, are left out.", "A reflectance is a flat surface's at normal incidence, and the colour is that of its mirror reflection in daylight. They and ε are means over polarisations. The film is free-standing and has that mean ε, and the sunlight is AM1.5G. The sphere is far smaller than the wavelength, and a value for a range is a mean over photon energy. The dip is the lowest clear local minimum from 390 to 750 nm, and its place is only rough.", "r²SCAN puts the filled d bands of Cu too high, so any transitions from them begin too low, in a true metal by some tenths of an eV.", "The lowest plasmon is taken as the first energy at which ε₁ rises through zero with an ε₂ under 2, or under 5 if that zero is sharp. The strongest peak of energy loss can lie far higher. Over 8 eV ε₁ often grazes zero, so the plasmon can be many eV wide, and another zero could have counted. Its energy hasn't been tested against measurement."], "structure": {"cell": {"a": 4.071, "c": 10.191}, "sites": [["Y", "2a", 0, 0, 0], ["Cu", "4b", 0, 0.5, 0.2462], ["Al", "2a", 0, 0, 0.3733], ["Ge", "2a", 0, 0, 0.6166]], "relaxed_in": "r²SCAN", "starting_structure": "a calculated one from the Open Quantum Materials Database"}, "values": {"unscreened_plasma_energy_of_free_electrons_eV": 5.79, "least_unscreened_plasma_energy_over_polarisations_eV": 5.31, "polarisation_of_plasmon_and_onset": "along c", "lowest_plasmon_eV": 14.71, "interband_onset_eV": null, "reflectance_percent": {"450 nm": 43, "550 nm": 47, "633 nm": 49, "650 nm": 49}, "permittivity_at_633_nm": {"ε1": -0.9, "ε2": 14}, "dip_in_reflectance": {"wavelength_nm": 490, "reflectance_percent": 41}, "interband_ε2": {"0.5 eV": 15, "0.75 eV": 15, "1 eV": 26, "1.25 eV": 18, "1.5 eV": 15, "2 eV": 13, "3 eV": 12, "5 eV": 9.4}, "plasmonic_quality_−ε1/ε2_at_633_nm": 0.07, "colour_CIELAB": {"L*": 74, "a*": 2, "b*": 3, "C*": 4}, "sunlight_absorbed_by_an_opaque_piece_percent": 43, "daylight_through_a_10_nm_film_percent": 34, "width_of_hyperbolic_range_eV": 0.0, "absorption_of_a_small_sphere_in_water_um2_per_um3": {"400 to 700 nm": 18, "700 to 1350 nm": 7.4}, "mean_interband_ε2_from_800_to_2500_nm": 18}, "ground_state": {"method": "r²SCAN", "program": "dft", "energy_above_hull_meV_per_atom": 74, "magnetic_order": "none"}, "notes_on_the_results": {"notes": ["The free electrons' plasma energy is 5.79 eV (5.3 across c and 6.6 along c). The plasmon is given for light polarised along c, where the crystal conducts best. That polarisation's ε₁ first rises through zero at 2.51 eV, but with an ε₂ of 11 that is too damped to count as a plasmon. The lowest zero that is sharp, or has little loss, is the plasmon at 14.71 eV.", "Up to 8 eV, the mean ε₂ of the transitions between bands has local peaks of 26 at 1.0 eV and 13 at 3.6 eV. For light polarised along c, the ε₂ of the transitions between bands is already over 1 at 0.3 eV, the lowest energy that is looked at, so no onset is given. A clear window, in which it stays under 1 just above the plasmon, is looked for only where the plasmon lies under 5 eV.", "The absorption of a small sphere of it in water has no strong, clear peak between 0.5 and 5 eV, but rises to 56 μm² per μm³ by 5 eV. The sphere's plasmon needs ε₁ near −3.5 and a small ε₂.", "From 2.02 eV to 2.50 eV, ε₁ is negative for one polarisation and positive for another, and that is the widest of several such stretches. But to count as hyperbolic it has to be larger in size than ε₂ in both, and no such range is 0.05 eV wide. Within that stretch it comes nearest at 2.36 eV, where ε is 1.0 + 12i across c and −0.99 + 11i along c."]}, "run_times": {"this_property": ["r²SCAN single point with independent-particle optics (5 atoms, 864 k-points, 65 bands, k·p interpolation between the k-points): 52 s on 4 vCPUs (AMD EPYC)."]}}